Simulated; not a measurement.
{"fragment": "CH3C(N)NCH(CH2)CH2", "formula": "C5H8N2", "face": "CoAl(110)", "about": "Part of a network of reactions for the thermal atomic layer deposition of CoAl on itself. The slab was cut from the crystal at rev-vdW-DF2's lattice (a = 2.839 Å), and is 6.2 Å thick, with its lowest 50% of atoms held and Al and Co outermost. It's the face that NiAl and RhAl have lowest in rev-vdW-DF2, and its surface energy is 5% above that of CoAl's own lowest, (210), at the middle of the film's range of chemical potentials. In rev-vdW-DF2's tests of this slab with Cl, CO and an adatom, a finer k-mesh than the energies' moved an energy of adsorption by up to 0.02 eV (0.8%), a wider cell (where the site was the same) by 0.006 eV (0.3%), and more held layers by 0.04 eV (1.9%), where the percentages are of those energies' mean size. The clean slab has no moment in rev-vdW-DF2, but r²SCAN+rVV10 has a magnetic state that is 41 meV an atom lower, which isn't used.", "method": "Plane-wave PAW DFT. rev-vdW-DF2 made the structures and vibrations, from starts that learned potentials proposed, and r²SCAN+rVV10, optB88-vdW and RPBE are single points on those structures. optB88-vdW is close kin to rev-vdW-DF2, so their agreement shows little, and RPBE has no dispersion, so it binds large fragments too weakly. A star marks what is adsorbed. Each fragment is alone in its cell on a clean face, where a film that grows is crowded and rough. Energies are electronic, with no zero-point energy unless they say so. The slab is Al32Co32, with its lowest 32 atoms held, in a cell of 0.91 nm² by 22.5 Å, with a dipole correction. Its k-mesh is 2×2 shifted for structures and 3×3 shifted for energies, which are extrapolated from a Gaussian smearing of 0.2 eV. Each energy had a search for lower electronic states. rev-vdW-DF2's also tested for a magnet, and the other methods have spin only where it found one. Free molecules and solids were relaxed in rev-vdW-DF2 too, in cells and meshes of their own, and each method has one cutoff for them and the slab. Atoms count as bonded within 1.22 times the sum of their covalent radii plus 0.1 Å, and hollows of different stacking aren't told apart. Wavenumbers are with the slab held still, so by the reduced mass the stretch of a bond to one of its atoms is too low, by up to about half where that atom is much the lighter.", "search": "The learned potential PET-MAD relaxed 112 starts, which were made by docking it at random sites. It then tried 96 changes to the lowest. Another learned potential relaxed 144 more starts. DFT relaxed 2 of the proposed structures.", "known_errors": ["Against 9 binding energies of H, O and small molecules on Ru, Rh and Ir, derived from measurements, the mean absolute error was 0.33 eV (29% of the mean size) in rev-vdW-DF2, 0.49 (43%) in r²SCAN+rVV10, 0.33 (29%) in optB88-vdW and 0.29 (25%) in RPBE. In rev-vdW-DF2, all of them were too strong. RPBE's error is mostly that of NH₃ and two alkanes, which it binds too weakly or not at all. In rev-vdW-DF2, 7 differences between them of over 0.2 eV (0.61 on average) were 25% off, and 100% had the right sign. So rev-vdW-DF2 missed our pass mark (0.2 eV and 25%, with differences under 50% off and 85% right in sign). Trends between faces are barely tested. No measured case had a halogen, a precursor or a large ligand, or was on Mo or a compound.", "A random 75 early fragments were searched again, about three times as hard and from another seed. In rev-vdW-DF2 that found a state over 0.1 eV lower (3% of a mean formation energy) in 6 of them, by at most 0.8 eV. The larger ones among them had had about 50 to 65 starts on PET-MAD, where later ones have 112."], "first_starts_that_became_something_else_on_PET-MAD": {"CH3C(N)NC(CH2)CH2* + H*": 9, "cyclo[CH(NC(CH3)(N))CH2CH2]*": 6, "cyclo[C(CH3)N(CH(CH2)2)N]*": 4, "cyclo[C(CH3)NCH(CH2)CH2N]*": 3, "others": 6}, "formation_energy_eV": {"reaction": "5 CH4(g) + 2 NH3(g) → CH3C(N)NCH(CH2)CH2* + 9 H2(g)", "rev-vdW-DF2": 4.14, "r²SCAN+rVV10": 4.46, "optB88-vdW": 4.2, "RPBE": 7.04, "range": "2.90 eV, 58% of their mean size (0.32 eV without RPBE)", "signs": "agree"}, "in_rev-vdW-DF2": {"bonded": "C to 1 Al and 1 Co; C to 1 Al; C to 1 Al and 2 Co; N to 1 Al and 1 Co; C to 1 Co; N to 1 Al and 2 Co", "bonds_to_the_slab_Å": {"C1–Co(s)": [2.13], "C1–Al(s)": [2.43], "C4–Al(s)": [2.39], "C6–Co(s)": [2.14, 2.35], "C6–Al(s)": [2.14], "N9–Co(s)": [2.06], "N9–Al(s)": [2.06], "C10–Co(s)": [2.04], "N15–Co(s)": [1.89, 2.07], "N15–Al(s)": [1.89]}, "own_bonds_Å": {"C1–C4": 1.55, "C4–C6": 1.57, "C4–N9": 1.5, "N9–C10": 1.39, "C10–C11": 1.5, "C10–N15": 1.36}, "bader_charge_e": -2.41, "bader_charges_e": {"C1": -0.35, "C4": 0.25, "C6": -0.59, "N9": -1.25, "C10": 0.76, "C11": 0.02, "N15": -1.4}, "work_function_eV": {"clean": 5.0, "with_it": 3.81}, "d_band_centre_of_the_bonded_atoms_when_clean_eV": -0.72, "largest_move_of_a_slab_atom_Å": 0.27, "wavenumbers_cm-1": "118 129 166 191 282 288 320 350 356 360 388 434 480 511 581 587 624 685 800 838 893 966 980 993 1003 1072 1086 1123 1194 1224 1262 1289 1318 1354 1382 1426 1430 2719 2819 2873 2910 2935 2991 3004 3061", "poses_and_their_eV_above_it_on_the_structures_mesh": [["C to 1 Al and 1 Co; C to 1 Al; C to 1 Al and 2 Co; N to 1 Al and 1 Co; C to 1 Co; N to 1 Al and 2 Co", 0.0], ["C to 1 Al and 2 Co; C to 1 Al; C to 1 Al and 1 Co; N to 1 Al and 1 Co; C to 1 Co; N to 1 Al and 2 Co", 0.0]], "structure_Å": "C1 0.00 0.00 1.77; H2 0.03 1.01 2.21; H3 0.77 -0.59 2.28; C4 -1.42 -0.55 2.07; H5 -1.59 -0.60 3.17; C6 -2.49 0.42 1.46; H7 -3.52 0.10 1.79; H8 -2.34 1.44 1.91; N9 -1.68 -1.91 1.51; C10 -0.80 -2.94 1.84; C11 0.05 -2.99 3.07; H12 -0.48 -3.62 3.81; H13 0.22 -2.01 3.53; H14 1.01 -3.47 2.85; N15 -0.94 -4.08 1.10; Al(s) -1.32 -0.09 -0.26; Co(s) 1.03 -0.15 -0.09; Co(s) -2.26 2.11 -0.16; Co(s) -3.83 0.00 -0.16; Al(s) -3.11 -2.34 0.09; Co(s) -0.57 -2.46 -0.13; Al(s) 0.42 -4.90 0.07; Co(s) -2.24 -4.63 -0.16"}, "run_times": ["a search for a fragment's poses with the learned potential PET-MAD (79 atoms): 605 s on 16 vCPUs (AMD EPYC).", "relaxations with a learned potential, and not DFT (79 atoms): 29 s on one shared H100.", "rev-vdW-DF2 relaxation of a slab, 3 runs (64 to 79 atoms): 17 to 158 s each on 16 vCPUs (AMD EPYC, Intel Xeon).", "rev-vdW-DF2 single point on a slab, with a search for lower electronic states, 3 runs (64 to 79 atoms): 11 to 395 s each on 16 vCPUs (AMD EPYC).", "r²SCAN+rVV10 single point on a slab, with a search for lower electronic states, 2 runs (64 to 79 atoms): 62 to 130 s each on 16 vCPUs (AMD EPYC, Intel Xeon).", "optB88-vdW single point on a slab, with a search for lower electronic states, 2 runs (64 to 79 atoms): 23 to 42 s each on 16 vCPUs (AMD EPYC).", "RPBE single point on a slab, with a search for lower electronic states, 2 runs (64 to 79 atoms): 15 to 26 s each on 16 vCPUs (AMD EPYC).", "rev-vdW-DF2 force constants of an adsorbate by finite differences in the DFT code, 3 runs (79 atoms): 365 to 1,105 s each on 16 vCPUs (AMD EPYC, Intel Xeon)."]}